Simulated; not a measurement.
{"step": "CC(O)CHC(O)O* → OC(O)CHCO* + C*", "face": "Rh(100)", "about": "Part of a network of reactions for the thermal atomic layer deposition of Rh on itself. The slab was cut from the crystal at rev-vdW-DF2's lattice (a = 3.811 Å), and is 7.6 Å thick, with its lowest 60% of atoms held. In rev-vdW-DF2 its surface energy is 14% above that of the lowest face that was tried, (111). In rev-vdW-DF2's tests of this slab with Cl, CO and an adatom, a finer k-mesh than the energies' moved an energy of adsorption by up to 0.01 eV (0.6%), a wider cell (where the site was the same) by 0.007 eV (0.4%), and more held layers by 0.02 eV (1.1%), where the percentages are of those energies' mean size.", "method": "Plane-wave PAW DFT in our DFT code. rev-vdW-DF2 made the structures and vibrations, from starts that learned potentials proposed, and r²SCAN+rVV10, optB88-vdW and RPBE are single points on those structures. optB88-vdW is close kin to rev-vdW-DF2, so their agreement shows little, and RPBE has no dispersion, so it binds large fragments too weakly. A star marks what is adsorbed. Each fragment is alone in its cell on a clean face, where a film that grows is crowded and rough. Energies are electronic, with no zero-point energy unless they say so. The slab is Rh80, with its lowest 48 atoms held, in a cell of 1.16 nm² by 25 Å, with a dipole correction. Its k-mesh is 2×2 shifted for structures and 3×3 for energies, which are extrapolated from a Gaussian smearing of 0.2 eV. Each energy had a search for lower electronic states. rev-vdW-DF2's also tested for a magnet, and the other methods have spin only where it found one. Wavenumbers are with the slab held still, so by the reduced mass the stretch of a bond to one of its atoms is too low, by up to about half where that atom is much the lighter. Reactants and products are each at their lowest found, and apart, from runs that aren't among those timed here. Atoms count as bonded within 1.22 times the sum of their covalent radii plus 0.1 Å, and hollows of different stacking aren't told apart.", "search": "The learned potential PET-MAD began 18 scans and 40 guesses with the bonds half made, and refined the lowest, which it also tried at 24 other places. Another learned potential climbed from 32 copies of the lowest tops. DFT tried 2 of the lowest paths, and a lower one may exist. Moves between sites and conformers are taken to be faster than the step. One calculator jumped between all these structures, which is the likely cause of any warning on its trajectory's energy.", "known_errors": ["Against 15 barriers of small molecules on Ru, Rh, Ir and NiAl, derived from measurements (three are those of functionals that match molecular beams, one of them RPBE), the mean absolute error was 0.41 eV (46% of the mean size) in rev-vdW-DF2, 0.50 (55%) in r²SCAN+rVV10, 0.35 (39%) in optB88-vdW and 0.16 (18%) in RPBE. On average rev-vdW-DF2 put the 7 from the gas 0.56 eV (77%) too low, the 5 splittings on the surface 0.29 eV (31%) too low and the 3 recombinations 0.28 eV (22%) too high. In rev-vdW-DF2, 29 differences between them of over 0.2 eV (0.87 on average) were 58% off, and 86% had the right sign. So rev-vdW-DF2 missed our pass mark (0.2 eV and 25%, with differences under 50% off and 85% right in sign). RPBE met it. Trends between faces are barely tested. No measured case had a halogen, a precursor or a large ligand, or was on Mo or a silicide.", "A random 162 steps were searched again on PET-MAD alone, about three times as hard and from another seed. In rev-vdW-DF2 its top was over 0.1 eV lower (about 14% of a typical barrier) in 24, and that much higher in 11. Only 10 of the lower ones were converged saddles that lead to the products, and those were at most 0.5 eV lower.", "As a test of the program alone, VASP made r²SCAN+rVV10 single points on the same structures for 1099 steps of smaller fragments without spin. Its barriers differed from our DFT code's by a mean 0.004 eV (0.6% of their mean size), and by at most 0.03."], "outcome": "The top is a saddle that was converged on DFT's forces, with a negative curvature along its mode. DFT relaxations from its two sides gave the structures before and after it. Those could stop at 0.05 eV/Å, so either may be a shelf and no true minimum.", "top_above_the_reactants_eV": {"rev-vdW-DF2": 0.91, "r²SCAN+rVV10": 0.91, "optB88-vdW": 0.95, "RPBE": 1.01, "range": "0.10 eV, 11% of their mean size (0.04 eV without RPBE)"}, "reaction_energy_eV": {"rev-vdW-DF2": -1.0, "r²SCAN+rVV10": -1.28, "optB88-vdW": -0.91, "RPBE": -0.64, "range": "0.64 eV, 67% of their mean size (0.37 eV without RPBE)", "signs": "agree"}, "rates": {"about": "By transition-state theory, at kT/h over the highest in free energy of the top and the two sides, with no tunnelling, diffusion or count of equivalent paths. Where two fragments meet, a constant is per site, and is to be multiplied by both coverages. The adsorbate's atoms vibrate harmonically on a rigid slab, with imaginary modes and those under 50 cm⁻¹ raised to that, which understates the entropy of what is loosely bound.", "°C": [200, 300, 400], "forward": {"rev-vdW-DF2_zero_point_change_to_the_top_eV": -0.07, "rev-vdW-DF2_prefactor_over_the_top_at_300_°C_per_s": "2.2e+13", "log10_rate_constant_per_s": {"rev-vdW-DF2": [4.3, 5.9, 7.1], "r²SCAN+rVV10": [4.3, 5.9, 7.1], "optB88-vdW": [3.8, 5.5, 6.7], "RPBE": [3.2, 5.0, 6.3], "range": [1.1, 0.9, 0.8], "range_without_RPBE": [0.5, 0.4, 0.4]}}, "backward": {"rev-vdW-DF2_zero_point_change_to_the_top_eV": -0.04, "rev-vdW-DF2_prefactor_over_the_top_at_300_°C_per_s": "8.5e+13", "log10_rate_constant_per_s": {"rev-vdW-DF2": [-6.1, -2.5, 0.0], "r²SCAN+rVV10": [-9.1, -5.0, -2.1], "optB88-vdW": [-5.6, -2.1, 0.3], "RPBE": [-3.3, -0.2, 1.9], "range": [5.8, 4.8, 4.0], "range_without_RPBE": [3.5, 2.9, 2.4]}}}, "in_rev-vdW-DF2": {"apart": {"CC(O)CHC(O)O*": "C to 4 Rh; C to 1 Rh; O to 1 Rh; O to 2 Rh", "C*": "C to 5 Rh", "OC(O)CHCO*": "O to 2 Rh (×2); C to 2 Rh; C to 1 Rh; O to 1 Rh"}, "along_the_path": {"before": {"eV_against_the_top_on_the_structures_mesh": -0.88, "parting_C1–C2_Å": 1.5, "bonded": "C to 4 Rh; C to 1 Rh; O to 2 Rh; O to 1 Rh"}, "top": {"eV_against_the_top_on_the_structures_mesh": 0.0, "parting_C1–C2_Å": 1.93, "bonded": "C to 5 Rh; C to 1 Rh (×2); O to 2 Rh; O to 1 Rh"}, "after": {"eV_against_the_top_on_the_structures_mesh": -0.44, "parting_C1–C2_Å": 2.43, "bonded": "C to 5 Rh; C to 1 Rh (×3); O to 2 Rh; O to 1 Rh"}}, "at_the_top": {"bonds_to_the_slab_Å": {"C1–Rh(s)": [1.99, 2.0, 2.01, 2.08, 2.17], "C4–Rh(s)": [2.13], "C6–Rh(s)": [2.54], "O7–Rh(s)": [2.09, 2.19], "O8–Rh(s)": [2.12]}, "own_bonds_Å": {"C2–O3": 1.19, "C2–C4": 1.47, "C4–H5": 1.1, "C4–C6": 1.46, "C6–O7": 1.34, "C6–O8": 1.27}, "bader_charge_e": -1.25, "bader_charges_e": {"C1": -0.54, "C2": 1.01, "O3": -1.05, "C4": -0.06, "H5": 0.1, "C6": 1.37, "O7": -1.02, "O8": -1.07}, "work_function_eV": {"clean": 5.37, "with_it": 5.46}, "d_band_centre_of_the_bonded_atoms_when_clean_eV": -1.78, "largest_move_of_a_slab_atom_Å": 0.25, "wavenumbers_cm-1": "399i 52 106 130 172 248 285 310 335 443 472 499 533 563 619 647 821 867 952 1166 1210 1392 1799 3044", "structure_Å": "C1 0.00 0.00 0.35; C2 0.06 0.49 2.22; O3 0.46 -0.28 3.02; C4 -0.90 1.61 2.21; H5 -1.73 1.53 2.92; C6 -0.34 2.93 1.99; O7 0.97 2.98 1.69; O8 -1.02 4.00 2.14; Rh(s) -0.02 0.08 -1.82; Rh(s) 1.41 -1.39 0.08; Rh(s) 1.43 1.41 0.23; Rh(s) -1.44 -1.34 0.08; Rh(s) -1.48 1.45 0.16; Rh(s) -1.44 4.18 0.08; Rh(s) 1.37 4.21 0.04"}}, "run_times": ["a search for a fragment's poses with the learned potential PET-MAD (88 atoms): 721 s on 16 vCPUs (AMD EPYC).", "a search for a step's saddles with the learned potential PET-MAD (88 atoms): 1,093 s on 16 vCPUs (Intel Xeon).", "rev-vdW-DF2 search for a saddle and its ends in our DFT code, with the learned potential PET-MAD choosing the steps (88 atoms): 893 s on 16 vCPUs (AMD EPYC).", "rev-vdW-DF2 relaxation of a slab in our DFT code (80 atoms): 67 s on 16 vCPUs (Intel Xeon).", "rev-vdW-DF2 single point on a slab in our DFT code, with a search for lower electronic states, 3 runs (80 to 88 atoms): 36 to 837 s each on 16 vCPUs (AMD EPYC, Intel Xeon).", "r²SCAN+rVV10 single point on a slab in our DFT code, with a search for lower electronic states, 2 runs (80 to 88 atoms): 157 to 243 s each on 16 vCPUs (AMD EPYC).", "optB88-vdW single point on a slab in our DFT code, with a search for lower electronic states, 2 runs (80 to 88 atoms): 129 to 205 s each on 16 vCPUs (Intel Xeon).", "RPBE single point on a slab in our DFT code, with a search for lower electronic states, 2 runs (80 to 88 atoms): 79 to 153 s each on 16 vCPUs (Intel Xeon).", "searches for saddles and their ends with a learned potential, and not DFT (88 atoms): 10 s on one shared H100.", "rev-vdW-DF2 force constants of an adsorbate by finite differences in our DFT code, 2 runs (88 atoms): 921 to 1,459 s each on 16 vCPUs (AMD EPYC, Intel Xeon)."]}